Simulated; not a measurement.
{"formula": "TiVAl", "space_group": "C2/m", "property": "Bader charges", "method": {"name": "r²SCAN, with Bader's analysis of the density", "program": "our DFT code", "known_error": "In our tests on over 100 crystals, our DFT code's and VASP's mean charges of an element differed by 0.01 e in the median, and by about 0.3 e at most, in perchlorates, where our DFT code's match a calculation with all the electrons."}, "notes": ["A Bader charge is not an oxidation state: in a salt it's usually smaller, and in an alloy it also counts how the atoms share the space.", "Our own script averages the atoms' charges, and gives any maximum of the density on a bond between two like atoms of a non-metal or metalloid to those atoms.", "Electrons between the atoms, as in an electride, count as an atom's unless the density has a maximum there.", "The remaining notes are on the crystal's structure and ground state.", "r²SCAN's large moments on V made several metals' volumes over 5% too large in our tests."], "caution": "The crystal's structure or ground state is in some doubt; see the notes after the results.", "values": {"mean_charges_e": {"Ti": 0.78, "V": -0.19, "Al": -0.59}, "mean_basin_volumes_Å3": {"Ti": 12.8, "V": 16.1, "Al": 18.2}}, "structure": {"cell": {"a": 9.221, "b": 4.489, "c": 5.538, "beta": 124.79}, "sites": [["Ti", "4i", 0.0153, 0, 0.2633], ["V", "4i", 0.3426, 0, 0.7669], ["Al", "4i", 0.3304, 0, 0.2538]], "relaxed_in": "r²SCAN", "starting_structure": "a calculated one from the Alexandria database"}, "ground_state": {"method": "r²SCAN", "program": "our DFT code", "energy_above_hull_meV_per_atom": 44, "magnetic_order": "antiferromagnetic"}, "notes_on_the_results": {"notes": ["The remaining notes are on the crystal's structure and ground state.", "The crystal's relaxation began in space group P-1 with 6 atoms in the primitive cell, and ended within 0.03 Å of the higher symmetry of space group C2/m.", "Only some starts reach its moments, and DFT often gives such a metal moments that the real one lacks, so this one's may not be real."]}, "run_times": {"this_property": ["Our DFT code, r²SCAN single point with Bader charges (12 atoms, 528 k-points, spin-polarised): 74 s on 16 vCPUs (Intel Xeon)."]}}